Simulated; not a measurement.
{"formula": "CaCeReH6", "space_group": "F-43m", "property": "band gap and magnetic moments under pressure", "method": {"name": "r²SCAN, from cells of slightly less and more volume with the shape and atoms relaxed, at 0 K", "program": "dft", "known_error": "In our tests of r²SCAN on nine mostly stiff crystals without moments, the gap's dE/d ln V was on average 1.0 eV from the measured one and its dE/dP 7 meV per GPa, though a soft crystal's error per GPa can be many times that, and those tests say nothing of a magnet's slopes."}, "notes": ["The slopes leave out spin–orbit coupling, which can change them.", "The remaining notes are on the crystal's structure and ground state.", "r²SCAN leaves the 4f electron of trivalent Ce at the Fermi level, which can make an insulator a metal. A partly filled 4f shell has several states in r²SCAN, and a calculation can end in one that is up to 0.1 eV per atom above the lowest.", "r²SCAN can choose the wrong magnetic order, or give one to a crystal that really has none."], "caution": "Some of these results are doubtful; see the notes after them.", "structure": {"cell": {"a": 7.355}, "sites": [["Ca", "4a", 0, 0, 0], ["Ce", "4b", 0.5, 0.5, 0.5], ["Re", "4c", 0.25, 0.25, 0.25], ["H", "24g", 0.0088, 0.25, 0.25]], "relaxed_in": "r²SCAN", "starting_structure": "a calculated one, made by putting other elements into a structure from the Materials Project or the Crystallography Open Database and relaxing it with the learned potential PET-OMat"}, "values": {"gap_slope_with_pressure_meV_per_GPa": -6.9, "gap_slope_with_log_volume_eV": 0.51, "least_direct_gap_slope_with_log_volume_eV": 0.46, "log_moment_slope_with_log_volume": 0.19, "hydrostatic_bulk_modulus_GPa": 73.6}, "ground_state": {"method": "r²SCAN", "program": "dft", "energy_above_hull_meV_per_atom": 0, "band_gap_eV": 0.83, "band_gap_with_spin_orbit_eV": 0.76, "magnetic_order": "ferromagnetic", "kind_of_order_is_decided_in_this_method": false}, "notes_on_the_results": {"notes": ["With 2% less and more volume (steps of 0.02 in ln V), and the shape and atoms relaxed, in the same magnetic order, the pressure changes by +1.53 and −1.41 GPa, which is a bulk modulus of 73.6 GPa.", "The r²SCAN gap changes by −11 meV when squeezed and by +9 meV when stretched, so dE/d ln V is 0.51 eV and dE/dP is −6.9 meV per GPa.", "The least direct gap changes by −10 meV when squeezed and by +8 meV when stretched, so its dE/d ln V is 0.46 eV and its dE/dP is −6.2 meV per GPa.", "The integral of the spin density's size, which is 0.13 μB per atom, changes by −0.37% when squeezed and by +0.39% when stretched, so d ln m/d ln V is 0.19. The net moment doesn't change.", "A slope of under 1 eV in the volume is within the method's error, so even its sign is unsure.", "The remaining notes are on the crystal's structure and ground state.", "The magnetic order is undecided, since the lowest states are too close to rank with confidence.", "Beside the open 4f shell of trivalent Ce, the gap in r²SCAN usually opens at the 4f levels, and one of this size was typically a third of HSE06's in our tests."]}, "run_times": {"this_property": ["r²SCAN relaxation in a fixed cell, 3 runs (9 atoms, 7×7×7 k-mesh, spin-polarised): from 38 s to 54 s (both of those: 4 steps) on 4 vCPUs (Intel Xeon), summing to 2.2 min.", "r²SCAN single point with band energies, 3 runs (9 atoms, 7×7×7 k-mesh, bands at 25 k-points, spin-polarised): 9 to 15 s each on 4 vCPUs (Intel Xeon), summing to 39 s.", "Together these used 11 vCPU-minutes."]}}